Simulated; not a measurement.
{"formula": "HfAg4Zn5", "space_group": "P4/mmm", "property": "electric field gradients and quadrupole couplings", "method": {"name": "r²SCAN", "program": "dft", "known_error": "In our tests on 74 crystals, 83 quadrupole couplings of various elements lay typically 10% from the measured ones, and within 25% four times in five, though small ones can be far off."}, "notes": ["Spin–orbit coupling is left out, which can move the gradients at and beside Hf. In our tests it moved some heavy elements' by next to nothing, and Bi's in Bi₂Se₃ by over half."], "caution": "Some of these results are doubtful; see the notes after them.", "values": {"sites": null}, "structure": {"cell": {"a": 3.044, "c": 17.209}, "sites": [["Hf", "1a", 0, 0, 0], ["Ag", "2g", 0, 0, 0.2077], ["Ag", "2g", 0, 0, 0.4029], ["Zn", "1d", 0.5, 0.5, 0.5], ["Zn", "2h", 0.5, 0.5, 0.1108], ["Zn", "2h", 0.5, 0.5, 0.3049]], "relaxed_in": "r²SCAN", "starting_structure": "a calculated one from the Alexandria database"}, "ground_state": {"method": "r²SCAN", "program": "dft", "energy_above_hull_meV_per_atom": 46, "magnetic_order": "none"}, "notes_on_the_results": {"notes": ["The gradients are for atoms at rest. Vzz is the tensor's principal value of largest size, in 10²¹ V/m², and η its asymmetry. C_Q is the size of eQVzz/h, for ⁶⁷Zn, which has spin 5/2 and Q = +122 mb (Stone, IAEA, INDC(NDS)-0833, 2021). A site's number counts its element's sites in the structure's order. None is given as a value, since a gradient at Zn didn't settle.", "The gradient at Zn1 didn't settle, since its Vzz of about +0.02 changes by 0.07 on a coarser mesh of k-points.", "At Zn2, Vzz = −1.04 along c and η = 0, so ⁶⁷Zn has C_Q = 3.06 MHz and its highest NQR line at 0.919 MHz.", "At Zn3, Vzz = −0.28 along c and η = 0, so ⁶⁷Zn has C_Q = 0.829 MHz and its highest NQR line at 0.249 MHz. A coarser mesh of k-points changes it by 15%.", "Vzz at other sites: Hf +11.2, Ag1 −0.03, Ag2 +1.59.", "At another element's site that isn't called unsure, a coarser mesh of k-points may change the gradient by up to a quarter, or by 0.04 × 10²¹ V/m² where it is small."]}, "run_times": {"this_property": ["r²SCAN single point with electric field gradients (10 atoms, 2,646 k-points): 26 s on 16 vCPUs (AMD EPYC).", "r²SCAN single point with electric field gradients (10 atoms, 1,156 k-points): 35 s on 4 vCPUs (AMD EPYC).", "Together these used 9.3 vCPU-minutes."]}}